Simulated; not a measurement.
{"material": "amorphous SiO₂/largely crystalline HfO₂ with an oxide layer of 50% Pb and 50% Sr", "family": "dipole layers between amorphous silica and largely crystalline hafnia", "design": {"dopant": "Sr", "codopant": "Pb", "share": 50}, "added_cations_1e14_per_cm2": {"Pb": 3.63, "Sr": 3.63}, "method": "Learned potentials made this structure. NEP89 quenched the two films, and PET-MAD relaxed them, and then, with every mass set to 25 u, melted the middle of the stack at 5000 K, held it at 3200 K for 4.5 ps, cooled it to 1400 K in 9 ps and then to 100 K, and relaxed it. r²SCAN at 500 eV (PAW, Γ point, dipole correction) then relaxed it for up to 12 steps, towards 0.12 eV/Å. Atoms tagged 0 stayed where the potentials put them, and those tagged 2 moved as one body. The undoped stacks' and crystalline oxides' values were calculated beforehand in the DFT code, with the same PAW files. A threshold shift is the vacuum step of a blank, which is the same stack with a layer of HfO₂, less this stack's.", "check_against_measurements": "This method missed its check: for six elements, differences between mean shifts were 0.32 V off, where 0.25 was allowed and predicting no change gives 0.44. That supports a large change's direction, and not its size. The other quantities are unchecked. No measured shift was compared for Pb. Measured with Sr alone, in other stacks: the most negative of five caps of unknown dose (Kirsch et al., Applied Physics Letters, 2008), whose shifts were 0.25 to 0.6 V in size (Sivasubramani et al., VLSI Symposium 2007).", "limits": "There is no silicon channel, gate metal or fixed charge, and the layer was put at the interface by hand. The potentials have no explicit long-range electrostatics. PET-MAD's energies favour large dipoles more than r²SCAN's do, so it probably exaggerates differences between layers. The slab's free faces can set its gap. The melt's height is fixed by an assumed volume for each oxide, which the added thickness mostly repeats.", "note": "This is one small glass. Its step scatters from glass to glass by 0.6 to 1.2 V, depending on the layer, so only the mean of many is a prediction. A state's shares are as the DFT code divides it among the atoms, and another division would give other shares.", "zero_of_the_shifts": "The blank only adds HfO₂ to HfO₂, which should shift nothing, yet its vacuum step lies 0.26 ± 0.05 V from that of the stack with no layer, for an unknown cause. So the zero of these shifts is unsure by about that much, and those from the blank were mostly more negative than the measured ones.", "threshold_shift_of_all_cells_V": {"mean": -1.064, "standard_error": 0.081, "cells": 126, "mean_from_the_stack_with_no_layer": -0.791}, "r2SCAN": {"vacuum_step_hafnia_less_silica_eV": -1.173, "slab_gap_eV": 3.592, "highest_filled_state_shares": {"Si": 0.02, "O": 0.7, "Hf": 0.02, "Sr": 0.0, "Pb": 0.26}, "lowest_empty_state_shares": {"Si": 0.0, "O": 0.44, "Hf": 0.43, "Sr": 0.13, "Pb": 0.0}, "threshold_shift_V": -0.848, "largest_force_left_eV_per_angstrom": 0.091, "dopants": {"Pb": {"effective_coordination_number": 3.77, "oxygen_bond_angstrom": 2.377, "share_of_its_oxygens_on_Si": 0.46, "share_of_its_oxygens_on_Hf": 0.69}, "Sr": {"effective_coordination_number": 5.51, "oxygen_bond_angstrom": 2.542, "share_of_its_oxygens_on_Si": 0.24, "share_of_its_oxygens_on_Hf": 0.76}}, "Si_O_Si_bridges": 44, "oxygens_on_one_Si": 8, "O_O_bonds": 0}, "structure_from_the_learned_potentials": {"cell_angstrom": [10.5, 10.5, 29.0], "elements": "Si O O Si O O Si O O O O O O O O O O O Si Si O Si O O O O Si Si O O Si O O Si Si O Si O Si Si O O O O Si Si O O O O O O O Si Si O O O Si Si Si O O Si O O O Si O O O Si O Hf Hf O Hf O O O Hf O O Hf O O O O O O Hf Hf Hf O O O O Hf O Hf Hf O O Hf Hf O O Hf O Hf Hf O Hf O Hf O Hf O O O O O Hf O O Hf O O O Hf O O O O O O O O O O O Hf O Hf Sr O Sr Pb O Sr O O O Pb O Pb Pb Sr O O", "tags": "1101100101110010011011110110010001000101000001111001001000110110100010101112221221122122211212112222111212211222211211112211221211212112212211121111111111111111", "positions_angstrom": [[4.358, 10.347, 12.918], [3.172, 6.497, 9.88], [6.627, 9.704, 5.391], [9.702, 2.2, 12.019], [9.812, 6.24, 12.444], [6.718, 4.893, 7.585], [4.509, 2.993, 8.298], [5.892, 2.904, 9.148], [7.6, 8.615, 7.683], [0.414, 1.105, 12.278], [5.557, 7.218, 10.225], [6.617, 9.563, 10.05], [5.556, 5.339, 5.248], [1.045, 4.351, 5.909], [4.066, 9.586, 9.761], [8.348, 3.036, 8.248], [1.243, 9.675, 5.522], [7.25, 4.887, 10.098], [2.594, 5.674, 11.174], [0.204, 8.68, 6.298], [4.93, 9.019, 12.092], [7.144, 1.082, 13.381], [2.993, 0.384, 12.156], [0.278, 7.737, 10.325], [4.457, 6.346, 7.367], [9.896, 3.331, 13.165], [5.262, 8.793, 10.523], [7.862, 9.688, 6.468], [9.864, 2.401, 6.211], [1.462, 4.645, 10.558], [4.021, 10.445, 8.408], [7.293, 3.114, 5.8], [2.915, 6.08, 5.275], [0.981, 3.235, 9.897], [3.371, 5.82, 8.43], [4.822, 3.277, 6.719], [7.117, 3.914, 8.829], [8.22, 1.526, 12.195], [1.555, 5.878, 6.164], [6.906, 6.373, 10.702], [3.652, 4.265, 8.848], [3.831, 10.454, 5.287], [1.917, 5.953, 7.745], [3.85, 1.557, 8.497], [6.113, 4.17, 6.246], [1.684, 0.755, 11.282], [8.049, 7.37, 10.08], [1.866, 6.818, 12.122], [5.573, 1.004, 12.813], [1.891, 1.73, 6.14], [5.171, 9.845, 7.426], [2.015, 2.121, 10.476], [8.015, 0.734, 6.956], [0.844, 2.901, 6.645], [0.335, 7.403, 11.923], [9.223, 9.119, 5.79], [2.683, 10.059, 7.572], [0.941, 3.118, 8.258], [0.172, 9.128, 9.507], [7.848, 8.803, 9.307], [2.395, 0.167, 6.085], [3.694, 5.104, 12.193], [7.438, 10.19, 14.099], [8.362, 2.306, 6.777], [1.218, 10.163, 10.181], [4.749, 7.971, 5.368], [0.517, 7.113, 5.907], [4.431, 6.442, 5.753], [9.151, 9.697, 9.656], [0.293, 8.938, 7.906], [10.013, 2.846, 10.549], [5.069, 9.499, 5.827], [10.415, 0.353, 15.688], [6.371, 5.816, 16.112], [9.837, 0.417, 17.618], [3.708, 9.111, 21.933], [4.825, 7.362, 22.222], [6.19, 0.36, 23.694], [0.38, 9.009, 17.754], [3.706, 5.616, 21.933], [4.823, 0.361, 22.219], [3.554, 2.624, 18.862], [9.466, 7.642, 15.389], [7.489, 9.105, 23.322], [3.708, 2.113, 21.931], [10.075, 7.483, 20.079], [8.958, 5.608, 21.933], [6.234, 2.105, 21.735], [8.633, 0.355, 23.744], [2.695, 6.628, 16.689], [1.023, 9.151, 19.655], [2.24, 9.11, 23.326], [0.682, 5.763, 19.64], [3.384, 3.863, 23.745], [1.092, 5.63, 14.703], [4.907, 5.534, 17.755], [8.633, 3.854, 23.743], [4.823, 3.864, 22.219], [8.638, 7.357, 23.75], [7.485, 2.105, 23.32], [4.492, 3.445, 17.051], [10.398, 6.004, 17.766], [6.753, 6.123, 12.278], [2.237, 2.112, 23.321], [9.802, 5.095, 14.094], [0.941, 3.862, 23.695], [8.96, 9.105, 21.933], [9.228, 7.687, 17.328], [8.279, 9.438, 17.68], [10.077, 7.357, 22.225], [10.073, 3.857, 22.22], [0.988, 9.1, 21.742], [7.488, 5.606, 23.322], [2.208, 0.326, 19.514], [4.016, 0.555, 18.626], [3.389, 7.364, 23.752], [1.549, 2.6, 19.474], [4.976, 7.188, 20.035], [5.849, 7.438, 15.19], [6.683, 3.858, 17.201], [6.236, 9.103, 21.738], [6.196, 7.357, 23.696], [1.447, 5.12, 16.634], [2.68, 3.566, 16.246], [6.191, 3.86, 23.694], [2.237, 5.612, 23.325], [5.188, 0.366, 20.093], [0.984, 2.105, 21.737], [4.202, 9.138, 17.839], [8.13, 3.062, 16.097], [6.235, 5.607, 21.737], [1.953, 4.56, 18.68], [0.986, 5.606, 21.74], [8.318, 1.64, 17.414], [10.44, 3.897, 20.123], [3.384, 0.363, 23.744], [8.957, 2.104, 21.93], [4.887, 1.467, 16.979], [0.946, 7.356, 23.7], [0.942, 0.362, 23.695], [7.986, 5.064, 15.046], [3.847, 7.241, 18.407], [0.68, 1.935, 17.929], [10.074, 0.356, 22.22], [6.75, 5.473, 19.423], [0.052, 8.698, 12.834], [5.86, 9.798, 15.978], [0.892, 8.938, 14.933], [5.006, 4.585, 15.163], [3.569, 6.771, 14.24], [2.13, 7.358, 19.475], [4.012, 9.862, 14.381], [9.999, 0.07, 19.891], [1.16, 2.129, 14.97], [7.531, 6.693, 17.595], [7.984, 8.066, 13.5], [5.625, 4.129, 12.884], [7.45, 10.035, 19.873], [7.233, 2.243, 14.529], [10.123, 3.7, 15.841]]}, "structure_after_r2SCAN": {"cell_angstrom": [10.5, 10.5, 29.0], "elements": "Si O O Si O O Si O O O O O O O O O O O Si Si O Si O O O O Si Si O O Si O O Si Si O Si O Si Si O O O O Si Si O O O O O O O Si Si O O O Si Si Si O O Si O O O Si O O O Si O Hf Hf O Hf O O O Hf O O Hf O O O O O O Hf Hf Hf O O O O Hf O Hf Hf O O Hf Hf O O Hf O Hf Hf O Hf O Hf O Hf O O O O O Hf O O Hf O O O Hf O O O O O O O O O O O Hf O Hf Sr O Sr Pb O Sr O O O Pb O Pb Pb Sr O O", "tags": "1101100101110010011011110110010001000101000001111001001000110110100010101112221221122122211212112222111212211222211211112211221211212112212211121111111111111111", "positions_angstrom": [[4.374, 10.325, 12.869], [3.18, 6.522, 9.862], [6.627, 9.704, 5.391], [9.706, 2.204, 11.956], [9.802, 6.243, 12.318], [6.718, 4.893, 7.585], [4.509, 2.993, 8.298], [5.888, 2.913, 9.151], [7.6, 8.615, 7.683], [0.402, 1.097, 12.236], [5.566, 7.214, 10.14], [6.611, 9.572, 10.04], [5.556, 5.339, 5.248], [1.045, 4.351, 5.909], [4.058, 9.574, 9.747], [8.348, 3.036, 8.248], [1.243, 9.675, 5.522], [7.282, 4.893, 10.085], [2.584, 5.71, 11.153], [0.204, 8.68, 6.298], [4.913, 8.966, 12.052], [7.159, 1.103, 13.273], [2.984, 0.347, 12.142], [0.279, 7.718, 10.23], [4.457, 6.346, 7.367], [9.913, 3.34, 13.086], [5.262, 8.774, 10.478], [7.862, 9.688, 6.468], [9.864, 2.401, 6.211], [1.469, 4.66, 10.544], [4.021, 10.445, 8.408], [7.293, 3.114, 5.8], [2.915, 6.08, 5.275], [1.004, 3.244, 9.888], [3.371, 5.82, 8.43], [4.822, 3.277, 6.719], [7.117, 3.914, 8.829], [8.207, 1.573, 12.084], [1.555, 5.878, 6.164], [6.9, 6.374, 10.668], [3.652, 4.265, 8.848], [3.831, 10.454, 5.287], [1.917, 5.953, 7.745], [3.85, 1.557, 8.497], [6.113, 4.17, 6.246], [1.686, 0.755, 11.262], [8.048, 7.384, 10.08], [1.859, 6.88, 12.059], [5.578, 0.972, 12.729], [1.891, 1.73, 6.14], [5.171, 9.845, 7.426], [2.039, 2.135, 10.484], [8.015, 0.734, 6.956], [0.844, 2.901, 6.645], [0.321, 7.416, 11.83], [9.223, 9.119, 5.79], [2.683, 10.059, 7.572], [0.941, 3.118, 8.258], [0.167, 9.144, 9.493], [7.849, 8.814, 9.305], [2.395, 0.167, 6.085], [3.688, 5.167, 12.172], [7.516, 10.225, 13.976], [8.362, 2.306, 6.777], [1.228, 10.176, 10.146], [4.749, 7.971, 5.368], [0.517, 7.113, 5.907], [4.431, 6.442, 5.753], [9.148, 9.715, 9.648], [0.293, 8.938, 7.906], [10.029, 2.845, 10.493], [5.069, 9.499, 5.827], [10.341, 0.48, 15.486], [6.475, 5.916, 15.957], [9.911, 0.537, 17.433], [3.837, 9.25, 21.707], [4.954, 7.502, 21.996], [6.319, 0.499, 23.468], [0.474, 9.165, 17.546], [3.836, 5.755, 21.708], [4.952, 0.501, 21.993], [3.656, 2.756, 18.651], [9.486, 7.759, 15.263], [7.618, 9.244, 23.097], [3.837, 2.253, 21.706], [10.198, 7.62, 19.843], [9.087, 5.748, 21.708], [6.364, 2.245, 21.51], [8.762, 0.495, 23.519], [2.855, 6.814, 16.448], [1.146, 9.286, 19.437], [2.369, 9.249, 23.101], [0.814, 5.893, 19.417], [3.513, 4.003, 23.52], [1.094, 5.755, 14.551], [5.014, 5.665, 17.559], [8.762, 3.993, 23.518], [4.952, 4.003, 21.994], [8.767, 7.496, 23.525], [7.614, 2.244, 23.094], [4.574, 3.561, 16.862], [10.559, 6.154, 17.543], [6.67, 6.134, 12.234], [2.366, 2.251, 23.096], [9.835, 5.127, 13.978], [1.07, 4.001, 23.47], [9.089, 9.244, 21.707], [9.318, 7.805, 17.204], [8.35, 9.557, 17.551], [10.206, 7.496, 21.999], [10.202, 3.996, 21.994], [1.118, 9.24, 21.516], [7.617, 5.745, 23.097], [2.318, 0.461, 19.3], [4.111, 0.69, 18.41], [3.518, 7.503, 23.527], [1.649, 2.718, 19.242], [5.093, 7.309, 19.83], [6.067, 7.577, 15.034], [6.756, 3.955, 17.052], [6.365, 9.242, 21.512], [6.325, 7.496, 23.47], [1.615, 5.318, 16.42], [2.778, 3.714, 16.039], [6.32, 3.999, 23.468], [2.366, 5.751, 23.1], [5.283, 0.53, 19.871], [1.114, 2.245, 21.512], [4.341, 9.268, 17.677], [8.177, 3.115, 15.958], [6.365, 5.746, 21.512], [2.098, 4.702, 18.477], [1.115, 5.745, 21.514], [8.376, 1.769, 17.365], [10.562, 4.025, 19.889], [3.513, 0.502, 23.518], [9.086, 2.244, 21.704], [4.967, 1.588, 16.755], [1.075, 7.496, 23.475], [1.071, 0.501, 23.469], [8.034, 5.093, 14.905], [3.976, 7.378, 18.213], [0.822, 2.027, 17.674], [10.203, 0.495, 21.994], [6.85, 5.541, 19.224], [0.011, 8.74, 12.677], [6.039, 9.914, 15.9], [0.872, 9.064, 14.736], [5.107, 4.718, 14.989], [3.777, 7.089, 14.032], [2.249, 7.504, 19.253], [4.082, 9.794, 14.329], [10.136, 0.229, 19.697], [1.208, 2.236, 14.895], [7.662, 6.758, 17.433], [7.959, 8.096, 13.395], [5.585, 4.13, 12.802], [7.574, 10.358, 19.696], [7.229, 2.252, 14.436], [10.158, 3.752, 15.71]]}, "run_times": ["melt and quench of 2 cells with the learned potential PET-MAD, 64 runs (160 atoms): 3,573 to 6,079 s each on 4 vCPUs (AMD EPYC, Intel Xeon).", "r²SCAN relaxation, 128 runs (160 atoms): 104 to 586 s each on 16 vCPUs (AMD EPYC, Intel Xeon).", "HSE06 single point, 4 runs (160 atoms): 405 to 635 s each on 16 vCPUs (AMD EPYC)."]}